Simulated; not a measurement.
{"formula": "C4H10DyN3O12", "space_group": "P-1", "property": "point defect", "of": {"defect": "O vacancy", "site": ["O", "2i", 0.4716, 0.8917, 0.9124]}, "method": {"name": "r²SCAN+rVV10 supercell at one k-point, searched from several starting structures in PBEsol, corrected for its size, and set against HSE06's band edges", "program": "VASP 6.6.1, with our DFT code for the band edges and the permittivity, and pydefect 0.10.1 for the correction", "known_error": "Seven anion vacancies' levels were 0.6 eV from measured ones on average; formation energies were 0.5 eV off for Schottky and Frenkel pairs, nearly all in halides, and a like calculation of neutral oxygen vacancies was 0.8 eV off."}, "notes": ["The remaining notes are on the crystal's structure and ground state.", "Dy is calculated as trivalent, with its 4f electrons held in the core, so their moment and levels are left out. Its PAW file is pslibrary's, regenerated with an added f projector that was set by agreement with VASP.", "The gap in r²SCAN+rVV10 is usually too narrow, but the 4f levels that are left out, above all Pr's and Tb's, can really lie inside a wide gap, and make the real one narrower still."], "caution": "Some of these results are doubtful; see the notes after them.", "values": {"stable_charges": null, "transition_levels": null, "formation_energy_with_fermi_level_at_valence_band_top_eV": null, "formation_energy_with_fermi_level_in_mid_gap_eV": null}, "structure": {"cell": {"a": 7.871, "b": 8.675, "c": 9.564, "alpha": 66.84, "beta": 89.26, "gamma": 71.39}, "sites": [["Dy", "2i", 0.0909, 0.4798, 0.2567], ["C", "2i", 0.0968, 0.7416, 0.4406], ["C", "2i", 0.1117, 0.1908, 0.0881], ["C", "2i", 0.1715, 0.8892, 0.4195], ["C", "2i", 0.195, -0.0086, 0.1414], ["O", "2i", 0.0145, 0.2791, 0.465], ["O", "2i", 0.0173, 0.2708, 0.9597], ["O", "2i", 0.1422, 0.2614, 0.1723], ["O", "2i", 0.1539, 0.6502, 0.3648], ["O", "2i", 0.205, 0.3439, 0.6958], ["O", "2i", 0.2133, 0.5057, 0.8167], ["O", "2i", 0.2648, 0.8293, 0.8188], ["O", "2i", 0.3394, 0.5133, 0.1199], ["O", "2i", 0.3638, 0.2909, 0.4231], ["O", "2i", 0.4349, 0.9572, 0.6684], ["O", "2i", 0.4716, 0.8917, 0.9124], ["O", "2i", 0.4555, 0.387, 0.7323], ["N", "2i", 0.2928, 0.9066, 0.2989], ["N", "2i", 0.2938, 0.4106, 0.7493], ["N", "2i", 0.3894, 0.8907, 0.8039], ["H", "2i", 0.0623, 1.0166, 0.3869], ["H", "2i", 0.0911, 0.934, 0.1384], ["H", "2i", 0.2459, 0.86, 0.5278], ["H", "2i", 0.2912, 0.9621, 0.0643], ["H", "2i", 0.3098, 0.6033, 0.0146], ["H", "2i", 0.3367, 0.2224, 0.5233], ["H", "2i", 0.3725, 0.9796, 0.3056], ["H", "2i", 0.3824, 0.7824, 0.3155], ["H", "2i", 0.43, 0.5384, 0.1685], ["H", "2i", 0.4413, 0.2018, 0.3889]], "relaxed_in": "r²SCAN+rVV10", "starting_structure": "a measured one from the Crystallography Open Database"}, "ground_state": {"method": "r²SCAN+rVV10", "program": "our DFT code", "energy_above_hull_meV_per_atom": 349, "magnetic_order_without_4f_moments": "none"}, "notes_on_the_results": {"notes": ["Charges from +2 to −2 were calculated, in a supercell of 120 atoms whose images lie 9.7 Å apart. There, at one mean-value k-point, away from Γ, VASP relaxed nine defect structures with PBEsol, and then, with r²SCAN+rVV10, the best at each charge that the defect held. A relaxation stops, often at its first step in the second functional, once it is predicted to gain under 4 meV more in the first or 8 meV in the second, and that gain is counted. One that runs out of steps may have up to 50 meV left. The size correction (after Kumagai and Oba) uses a static permittivity of 4.9 to 5.6 by axis. Of three sites it is on the one that is lowest at a charge of 0, by 0.00 and 2.23 eV in PBEsol. Its other charges were started only there, and on another site its levels may differ. Of the twelve sites that O has, only three were calculated.", "The band edges are HSE06's, by our DFT code, 5.2 eV apart. Aligned by the mean electrostatic potential, HSE06's valence-band top lies 0.95 eV below r²SCAN+rVV10's, and its conduction-band bottom 0.58 eV above r²SCAN+rVV10's, whose gap is 3.65 eV with the supercell's settings. The 4f electrons of Dy are held in the core, so any band edge, level or trapping that they would bring is left out. Unless it is said below, a deep level stays put while those edges move, so its depth changes by that edge's shift.", "The defect's levels aren't settled, since at a charge of +2, +1, −1 and −2 a run didn't finish or didn't settle.", "The study goes on without counting those runs of the defect, so none of the numbers below is settled. That leaves no calculated state at a charge of +2, +1, −1 and −2, though one there may be stable. It may lie far lower, so any formation energy below may be far too high, and any charge beyond those that were calculated is a guess. The states that are counted give no level in the gap.", "At a charge of 0, its nearest N (at first 1.23 Å away) moves about 0.1 Å inwards.", "Formation energy, not settled: −0.30 eV with the Fermi level in mid-gap (−0.30 eV at the valence-band top and −0.30 eV at the conduction-band bottom), with a chemical potential, counted from the element at 0 K, of −1.67 eV for O, in equilibrium with solid CO₂ from the Materials Project, solid H₂O from the Materials Project and solid NH₄HCO₃ from the Materials Project. By these energies the crystal can't form from H₂, N₂ and O₂ at 1000 K and 1 bar (−0.71 eV for H, −1.03 eV for N and −1.10 eV for O), so, of the growths that its competing phases allow, the one that needs the least of those gases is taken, whether or not it is the best. Where the energy is below zero, the defect would form until it had moved the Fermi level. These energies put the crystal 346 meV per atom above its competing phases of other formulas, so it is taken as level with them, which narrows the chemical potentials' range or fixes them.", "At a charge of +2, +1, −1 and −2 at least one starting structure didn't settle, or rearranged the whole cell, and is left out.", "The remaining notes are on the crystal's structure and ground state.", "Its volume ends 5% smaller than in the measured structure from which it began. The calculation leaves out thermal and zero-point expansion."]}, "run_times": {"this_property": ["Our DFT code, r²SCAN single point, 2 runs (60 atoms): 11 s (18 k-points) and 25 s (72 k-points) on 16 vCPUs (AMD EPYC).", "Our DFT code, r²SCAN single point with band energies, 3 runs (60 atoms): from 17 s (18 k-points, bands at 45 k-points) to 28 s (18 k-points, bands at 108 k-points) on 16 vCPUs (AMD EPYC), summing to 65 s.", "Our DFT code, HSE06 single point with band energies (60 atoms, 12 k-points, bands at 2 k-points): 6.0 min on 16 vCPUs (Intel Xeon).", "Our DFT code, r²SCAN DFPT Γ-point phonons, permittivity and Born charges with their ground state (60 atoms, 18 k-points): 48 min on 16 vCPUs (AMD EPYC).", "Its runs, timed or not, include those on the perfect crystal, and any on an element, but not those behind its hull of competing phases."]}}